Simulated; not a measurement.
{"formula": "CdSiP2", "space_group": "I-42d", "property": "the elastic constants, and the bulk, shear and Young's moduli", "method": {"name": "small strains, starting from the crystal as relaxed in vdW-DF2", "program": "VASP 6.6.1", "run_in": "vdW-DF2", "as_run": ["VASP strained the relaxed crystal, in vdW-DF2."], "in_general": "The cell is strained slightly along each independent direction, its atoms are relaxed, and the elastic constants are read from the stresses, in the ground state's own method and magnetic order. The moduli are Hill's means for a dense polycrystal at 0 K. They say how a perfect crystal gives at first, and nothing of when it yields or breaks. Our DFT code, VASP or ABINIT gives the forces and stresses, and our own scripts fit the constants to them. Outside our DFT code they also relax the atoms, and they correct VASP's stress for its cutoff."}, "notes": ["VASP strained the relaxed crystal, in vdW-DF2."], "values": {"bulk_modulus_in_GPa": 62, "shear_modulus_in_GPa": 37, "Young's_modulus_in_GPa": 92}, "structure": {"cell": {"a": 5.86, "c": 10.763}, "sites": [["Cd", "4a", 0, 0, 0], ["Si", "4b", 0, 0, 0.5], ["P", "8d", 0.2986, 0.25, 0.125]], "relaxed_in": "vdW-DF2", "starting_structure": "a calculated one from the Open Quantum Materials Database"}, "notes_on_the_results": {"notes": ["Elastic constants in GPa (atoms relaxed under strains of about 1%, x along a and y in the plane of a and b): C₁₁ = 100, C₁₂ = 40.9, C₁₃ = 47.4, C₃₃ = 86.0, C₄₄ = 49.8, C₆₆ = 44.6.", "A polycrystal, by Hill's mean: bulk modulus 61.9 GPa, shear modulus 36.7 GPa, Young's modulus 91.9 GPa, Poisson's ratio 0.25."]}, "run_times": {"this_calculation": ["The learned potential PET-OMat, finite-difference Hessian to precondition DFT's relaxation, 4 runs (8 atoms): 8 to 10 s each on 4 vCPUs (Intel Xeon), summing to 36 s.", "VASP, vdW-DF2 relaxation in a fixed cell for the elastic constants, 4 runs (8 atoms, 5×5×5 k-mesh): from 93 s (2 steps) to 2.6 min (3 steps) on 16 vCPUs (AMD EPYC), summing to 8.2 min.", "Together these used 2.2 vCPU-hours."]}}